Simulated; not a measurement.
{"formula": "ZnS", "space_group": "P3m1", "property": "surface energy and band edges", "of": {"face": "(1 0 -1 0)", "terminations": ["Zn3S3, with Zn3S3 at 1.10 Å beneath it as cut", "Zn2S2, with Zn3S3 at 1.10 Å beneath it as cut"]}, "method": {"name": "r²SCAN on a slab", "program": "dft"}, "notes": ["The cut breaks 10.5 Zn–S (2.33 to 2.34 Å) bonds per nm², for the two new faces together.", "The slab's two sides differ, so its energy and stress are their means, and any pair of numbers is in the order of the terminations.", "The slab is bare and stoichiometric. A learned potential (PET-OMat) chose its cut.", "The remaining notes are on the crystal's structure and ground state.", "The gap in r²SCAN is typically 20 to 30% too narrow, by our tests."], "caution": "Some of these results are doubtful; see the notes after them.", "values": {"mean_surface_energy_J_per_m2": null, "ionisation_energy_eV": null, "electron_affinity_eV": null}, "structure": {"cell": {"a": 3.81, "c": 24.91}, "sites": [["Zn", "1a", 0, 0, 0], ["Zn", "1a", 0, 0, 0.2504], ["Zn", "1a", 0, 0, 0.6253], ["Zn", "1b", "1/3", "2/3", 0.1251], ["Zn", "1b", "1/3", "2/3", 0.3755], ["Zn", "1b", "1/3", "2/3", 0.7502], ["Zn", "1c", "2/3", "1/3", 0.5004], ["Zn", "1c", "2/3", "1/3", 0.8751], ["S", "1a", 0, 0, 0.0937], ["S", "1a", 0, 0, 0.3442], ["S", "1a", 0, 0, 0.719], ["S", "1b", "1/3", "2/3", 0.2189], ["S", "1b", "1/3", "2/3", 0.4691], ["S", "1b", "1/3", "2/3", 0.8439], ["S", "1c", "2/3", "1/3", 0.594], ["S", "1c", "2/3", "1/3", 0.9688]], "relaxed_in": "r²SCAN", "starting_structure": "a calculated one from the Materials Project", "slab": {"atoms": 96, "thickness_A": 19.8, "surface_cell": {"a": 3.81, "b": 24.91, "gamma": 90.0}}}, "ground_state": {"method": "r²SCAN", "program": "dft", "energy_above_hull_meV_per_atom": 0, "magnetic_order": "none"}, "notes_on_the_results": {"notes": ["As cut, the slab has an electric field inside, from a polar cut or from charge that passes between its sides, and it wasn't relaxed. Another termination of this face needn't have one. Such a field tilts a slab's levels, and makes its energy depend on its thickness. So its figures are unreliable, and none is given as a value."], "on_the_method": {"known_error": "None applies, since it gives no value."}}, "run_times": {"this_property": ["The learned potential PET-OMat, first guess at the structure, which DFT may not use (16 atoms): 17 s on 4 vCPUs (AMD EPYC).", "The learned potential PET-OMat, screening and relaxations of candidate slabs, 5 runs (at most 128 atoms): from 46 s (1 face) to 11 min (15 faces) on 16 vCPUs, summing to 16 min.", "r²SCAN relaxation in a fixed cell, 5 runs (cell with vacuum): from 49 s (96 atoms, 3 k-points, 3 steps) to 6.7 min (144 atoms, 10 k-points, 5 steps) on 16 vCPUs (AMD EPYC), summing to 15 min.", "r²SCAN single point, 24 runs: from 31 s (96 atoms, 2 k-points, cell with vacuum) to 29 min (144 atoms, 27 k-points, cell with vacuum) on 16 vCPUs (AMD EPYC), summing to 2.8 h.", "r²SCAN single point, 5 runs (16 atoms): from 25 s (48 k-points) to 40 s (78 k-points) on 4 vCPUs (AMD EPYC), summing to 2.5 min.", "r²SCAN single point with band energies, 2 runs (144 atoms, cell with vacuum): 5.4 min (4 k-points, bands at 11 k-points) and 20 min (30 k-points, bands at 14 k-points) on 16 vCPUs (AMD EPYC).", "r²SCAN single point with band energies (16 atoms, 36 k-points, bands at 1 k-point): 11 s on 4 vCPUs (AMD EPYC).", "HSE06 single point (16 atoms, 36 k-points): 24 s on 16 vCPUs (AMD EPYC).", "HSE06 single point, 2 runs (96 atoms, cell with vacuum): 39 min (2 k-points) and 75 min (6 k-points) on 32 vCPUs.", "Together these used 121 vCPU-hours.", "These runs were for 8 cuts of its faces together."]}}